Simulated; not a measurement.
{"formula": "BiSnBS4", "space_group": "P2_1", "property": "self-trapping of a carrier as a small polaron", "of": {"carrier": "hole"}, "method": {"name": "r²SCAN+rVV10 supercell at one k-point, searched from several distortions in PBEsol, with the carrier's self-interaction avoided by taking its energy from an orbital of the distorted, neutral cell and its forces from a run with a twentieth of it, and corrected for the cell's size", "program": "VASP 6.6.1, with our DFT code for the permittivities, and pydefect 0.10.1 for the correction", "known_error": "In 34 cases in oxides and halides, of which only three were free holes, it agreed with measurement on whether a carrier traps itself."}, "notes": ["Only a few of the crystal's bonds and sites were distorted, so a trap elsewhere isn't ruled out.", "The values leave out spin–orbit coupling.", "The remaining notes are on the crystal's structure and ground state.", "Without spin–orbit coupling, the gap in r²SCAN+rVV10 of a compound of Pb, Bi or Po can be far wider than the real one, as it is in PbTe and Bi₂Te₃.", "With spin–orbit coupling a gap in r²SCAN+rVV10 is usually too narrow, so it needn't be nearer the real one than the gap without."], "caution": "Some of these results are doubtful; see the notes after them.", "structure": {"cell": {"a": 5.979, "b": 6.267, "c": 9.124, "beta": 107.63}, "sites": [["Bi", "2a", 0.1919, 0, 0.355], ["Sn", "2a", 0.2301, 0.0724, 0.9426], ["B", "2a", 0.3468, 0.4963, 0.3032], ["S", "2a", 0.0651, 0.4929, 0.3398], ["S", "2a", 0.0967, 0.4801, 0.9218], ["S", "2a", 0.4931, 0.251, 0.2826], ["S", "2a", 0.5035, 0.7403, 0.2988]], "relaxed_in": "r²SCAN+rVV10", "starting_structure": "a guess, made by putting other elements into another crystal's structure, and relaxing or resizing it with learned potentials"}, "values": {"trapping_energy_eV": 0.0}, "ground_state": {"method": "r²SCAN+rVV10", "program": "our DFT code", "energy_above_hull_meV_per_atom": 0, "magnetic_order": "none"}, "notes_on_the_results": {"notes": ["The supercell has 56 atoms, and its images lie 11.2 Å apart. In that cell, at one mean-value k-point, away from Γ, VASP relaxed seven starting distortions with PBEsol, in which none bound the hole, and then the likeliest of them with r²SCAN+rVV10. In r²SCAN+rVV10, at that k-point, the undistorted cell's highest filled orbital is 56% on S and 38% on Sn, counting only what lies within spheres about the atoms.", "No self-trapped hole was found. Held on a single Sn (one with 3 S neighbours), it costs 0.07 eV more than a free hole at the valence-band top, and is on the verge of spreading out. So the trapping energy is given as 0, though that cost is within this method's error. A large polaron, wider than the cell, isn't ruled out.", "A starting distortion around a single atom was calculated for S, Sn and Bi, and for no other element. A lower state may have been missed, since the starting structures covered three of the four sites of S."]}, "run_times": {"this_property": ["Our DFT code, r²SCAN single point, 2 runs (14 atoms): 10 s (30 k-points) and 26 s (120 k-points) on 4 vCPUs (AMD EPYC).", "Our DFT code, r²SCAN single point with band energies (14 atoms, 30 k-points, bands at 100 k-points): 16 s on 16 vCPUs (AMD EPYC).", "Our DFT code, r²SCAN single point with band energies, 2 runs (14 atoms, 30 k-points): 22 s (bands at 35 k-points) and 26 s (bands at 40 k-points) on 4 vCPUs (AMD EPYC).", "Our DFT code, r²SCAN DFPT Γ-point phonons, permittivity and Born charges with their ground state (14 atoms, 60 k-points, further k-points of its own for the field's response): 61 s on 16 vCPUs (AMD EPYC).", "Our DFT code, r²SCAN DFPT Γ-point phonons with their ground state (14 atoms, 200 k-points): 87 s on 16 vCPUs (AMD EPYC).", "pydefect, finite-size charge corrections: 3 s on 4 vCPUs (AMD EPYC)."]}}